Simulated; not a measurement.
{"formula": "Cs2CeNp3O12", "space_group": "R-3m", "property": "relaxed structure and formation energy", "method": {"name": "r²SCAN", "program": "dft", "known_error": "On compounds of Pa to Cm in our tests, with or without rVV10, it missed over 50 measured formation enthalpies by 0.07 to 0.08 eV per atom and 147 volumes by 2.2% on average."}, "notes": ["A learned potential took the relaxation's first steps, and DFT finished it. No distortion of lower symmetry was looked for, except any that an order of spins or orbitals brings, so the crystal may be unstable against one.", "The values with spin–orbit coupling rest on a further run, with no atom moved and the spins started along c. All the others leave it out. With Pa to Cm we haven't tested the coupling's effect on the formation energy against measurement, and it can differ much between functionals and between programs.", "The hull is built from a list of measured and predicted phases of these elements, in the same method. Most of those were relaxed by a learned potential and then loosely by DFT, which in a few left the potential's cell as it was.", "In our tests the cohesive energies of Th to Cm missed by up to 1 eV per atom.", "A label such as O1 counts that element's sites, in the structure's order.", "The formation energy is relative to bcc Cs, fcc Ce, α-Np and O₂ molecules.", "Our list of phases has no other structure of this formula, so none was compared.", "A partly filled 5f shell has several states in r²SCAN, and a calculation can end in one that is up to 0.1 eV per atom above the lowest, with another gap and another ranking of the magnetic orders.", "The moments on neptunium are the spins alone, without the orbital moment, which opposes the spin and is usually as large or larger. The real moments on neptunium, and their order, may be quite different, or they may vanish.", "Neptunium has no stable isotope, so this crystal is radioactive.", "With spin–orbit coupling a gap in r²SCAN is usually too narrow, so it needn't be nearer the real one than the gap without.", "r²SCAN can choose the wrong magnetic order, or give one to a crystal that really has none."], "caution": "Some of these results are doubtful; see the notes after them.", "structure": {"cell": {"a": 7.922, "c": 19.052}, "sites": [["Cs", "6c", 0, 0, 0.3797], ["Ce", "3a", 0, 0, 0], ["Np", "9d", 0.5, 0, 0.5], ["O", "18h", 0.1269, 0.8731, 0.1842], ["O", "18h", 0.1362, 0.8638, 0.935]], "relaxed_in": "r²SCAN", "before_relaxation": {"source": "a calculated one from the Alexandria database", "space_group": "R-3m", "cell": {"a": 7.974, "c": 19.232}, "sites": [["Cs", "6c", 0, 0, 0.3781], ["Ce", "3a", 0, 0, 0], ["Np", "9d", 0.5, 0, 0.5], ["O", "18h", 0.1266, 0.8734, 0.1843], ["O", "18h", 0.1357, 0.8643, 0.9351]]}}, "values": {"formation_energy_eV_per_atom": -3.017, "energy_above_hull_meV_per_atom": 3, "cohesive_energy_eV_per_atom": 5.93, "band_gap_eV": 1.45, "gap_is_direct": false, "least_direct_gap_eV": 1.46, "density_g_per_cm3": 6.3, "volume_Å3_per_atom": 19.18, "magnetic_order": "ferrimagnetic", "kind_of_order_is_decided_in_this_method": false, "net_moment_μB_per_formula_unit": 1.0, "formation_energy_with_spin_orbit_eV_per_atom": -3.065, "band_gap_with_spin_orbit_eV": 1.25, "dimensions_of_bonding": 3, "is_polar": false, "nearest_neighbours_Å": {"Np–O": 1.98, "Ce–O": 2.24, "Cs–O": 3.44}, "neighbours": {"Cs": "18 O (6 at 3.44 and 12 at 3.86 to 4.11 Å)", "Ce": "6 O at 2.24 Å [CeO₆ octahedron]", "Np": "6 O (2 at 1.98 and 4 at 2.10 Å) [NpO₆ octahedron]", "O1": "2 Np at 2.10 Å (142° apart) and 2 Cs at 3.44 and 3.86 Å", "O2": "1 Np at 1.98 Å, 1 Ce at 2.24 Å and 3 Cs (1 at 3.44 and 2 at 4.00 Å)"}, "shortest_distances_of_other_pairs_Å": {"Ce–Np": 3.91, "Np–Np": 3.96}, "lowest_mixture_of_other_formulas": [{"formula": "Cs2Np2O7", "space_group": "Pbam", "share_of_atoms": 0.611, "formation_energy_eV_per_atom": -2.848, "structure_is_by_analogy": true}, {"formula": "NpO3", "space_group": "I4/mcm", "share_of_atoms": 0.222, "formation_energy_eV_per_atom": -2.971, "structure_is_by_analogy": true}, {"formula": "CeO2", "space_group": "Fm-3m", "share_of_atoms": 0.167, "formation_energy_eV_per_atom": -3.718, "structure_is_from": "the Materials Project"}], "energy_above_that_mixture_meV_per_atom": 3}, "notes_on_the_results": {"notes": ["Through its 6 O, Ce shares corners with 6 Np. Through its 6 O, Np shares corners with 2 Ce and 4 Np (Np–O–Np 142°). That count leaves out Cs.", "The relaxed crystal is itself among the listed phases, one from Alexandria.", "The magnetic order is undecided, since the lowest states are too close to rank with confidence.", "The band gap runs from the top of the valence bands at the zone-boundary point k = (0, 0.5, 1) in the majority spin to the bottom of the conduction bands at Γ in the other. The least direct gap within one spin lies at Γ. r²SCAN puts the filled 5f levels of neptunium too high and the empty ones too low, so the real gap may be much wider than r²SCAN's, as it was by 1.5 to 2 eV in our tests of three dioxides. Here k is in the reciprocal axes of the conventional cell."]}, "run_times": {"relaxation_and_ground_state": ["The learned potential PET-OMat, first guess at the structure, which DFT may not use (18 atoms): 10 s on 4 vCPUs (AMD EPYC).", "r²SCAN single point, 7 runs: from 14 s (18 atoms, 16 k-points, light settings) to 2.0 min (36 atoms, 8 k-points, spin-polarised, light settings) on 4 vCPUs (Intel Xeon), summing to 6.1 min.", "r²SCAN single point, 12 runs (spin-polarised): from 12 s (18 atoms, 16 k-points, light settings) to 4.0 min (36 atoms, 64 k-points) on 16 vCPUs, summing to 14 min.", "r²SCAN relaxation (18 atoms, 3×3×3 k-mesh, spin-polarised, 6 steps): 58 s on 16 vCPUs (Intel Xeon).", "r²SCAN single point with band energies, 3 runs (18 atoms, spin-polarised): from 41 s (16 k-points, bands at 16 k-points) to 2.4 min (128 k-points, bands at 21 k-points) on 16 vCPUs (Intel Xeon), summing to 4.4 min.", "r²SCAN+SOC single point with band energies, 2 runs (18 atoms, 16 k-points): 49 s (bands at 16 k-points) and 15 min (with a search for the band edges over many further k-points) on 16 vCPUs.", "Together these used 9.7 vCPU-hours."]}}